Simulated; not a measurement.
{"material": "amorphous Al₀.₆Si₀.₄O₁.₇ on InAs", "family": "amorphous insulators on silicon, germanium and other cubic channels", "design": {"channel": "InAs", "host": "Al", "guest": "Si", "share": 0.4, "nitrogen": 0}, "what": "one cell of amorphous Al₀.₆Si₀.₄O₁.₇", "formula": "Al26O73Si17", "method": "Quenched from the melt with the learned potential PET-MAD, which also gave the vibrations, and relaxed with its cell in r²SCAN (our DFT code). The gap with vibrations is from one snapshot, so its difference from the gap at rest is noisy. A gap is at Γ. It passes over one filled level for every 20 anions, and up to as many empty ones that are spread over fewer than ten atoms. The optical permittivity is from r²SCAN in VASP.", "check_against_measurements": {"summary": "This method failed its check, against internal photoemission from one group on 12 channels and photoemission from seven groups on silicon. Between channels, a change in the insulator's conduction edge over the channel's valence edge was 0.68 eV off (root mean square), where 0.5 was allowed and predicting no change gives 0.70. A change of insulator was 0.69 eV off for electrons, against 0.64, and 0.87 for holes, against 0.92. Without silica, both were about twice as far off as predicting no change. Against internal photoemission, the conduction edges of insulators other than silica lay 0.5 eV too low on silicon, on average, and 0.5 eV too high on germanium. Barriers for holes were 0.7 eV too high on average, and Al₂O₃'s and HfO₂'s on silicon 0.9 to 2.3 eV too high. Nine of the alloy channels weren't compared, SiGe among them. The channel's gap, which the barrier for electrons subtracts, is unchecked, as are the density, the permittivity and the bonds.", "properties": {}}, "caveats": ["By our own rule, a cell is partly crystallised if its cations' strongest Bragg peak is over half a perfect crystal's. Glassy ones have 0.15 to 0.4 of it, and some lie between.", "The hybrid's gaps of these glasses can miss those of real films by about 2 eV either way. Silica's is 9.9 eV against a measured 8.9 (Afanas'ev and Stesmans, 2000)."], "quench_ps": 13.8, "partly_crystallised": false, "density_g_cm3": 2.255, "optical_permittivity_zz": 2.192, "gap_ev": {"r2scan": 4.991, "hse06": 6.058, "dielectric_dependent_pbe0": 8.932, "dielectric_dependent_pbe0_with_vibrations": 8.395}, "cations": {"Al": {"anions_around": 4.269, "median_bond_angstrom": 1.793}, "Si": {"anions_around": 4.0, "median_bond_angstrom": 1.624}}, "largest_force_left_ev_angstrom": 0.053, "structure_from_learned_potential": {"lattice_angstrom": [[11.989, 0.0, 0.0], [0.0, 11.989, 0.0], [0.0, 0.0, 11.989]], "sites_fractional": [["O", 0.1431, 0.8799, 0.9282], ["Si", 0.7634, 0.6178, 0.627], ["O", 0.7958, 0.6108, 0.0728], ["Al", 0.2091, 0.2452, 0.8846], ["Al", 0.9402, 0.068, 0.0959], ["O", 0.8094, 0.0976, 0.0248], ["O", 0.9768, 0.8784, 0.7871], ["Al", 0.8116, 0.4531, 0.7704], ["Al", 0.4827, 0.4318, 0.4076], ["O", 0.6909, 0.5687, 0.7312], ["O", 0.6237, 0.4501, 0.3612], ["O", 0.9248, 0.9961, 0.2371], ["O", 0.291, 0.3442, 0.8284], ["O", 0.0895, 0.4945, 0.5546], ["Si", 0.579, 0.9806, 0.1074], ["O", 0.0712, 0.1155, 0.1097], ["O", 0.6677, 0.6596, 0.2781], ["Al", 0.7844, 0.9834, 0.9328], ["O", 0.937, 0.9487, 0.9936], ["O", 0.2257, 0.9644, 0.7275], ["O", 0.5146, 0.0762, 0.6505], ["Si", 0.7368, 0.3706, 0.3364], ["O", 0.444, 0.1204, 0.8627], ["Al", 0.2737, 0.8448, 0.6371], ["O", 0.3971, 0.3515, 0.3303], ["O", 0.794, 0.0201, 0.7911], ["Al", 0.1214, 0.1586, 0.4559], ["Al", 0.9131, 0.8613, 0.2939], ["O", 0.0829, 0.5143, 0.9086], ["Si", 0.6007, 0.088, 0.5501], ["O", 0.1637, 0.6492, 0.4186], ["Al", 0.4241, 0.3857, 0.8228], ["Si", 0.0978, 0.7602, 0.4556], ["O", 0.3454, 0.9336, 0.9205], ["O", 0.6467, 0.2178, 0.5598], ["Al", 0.7916, 0.2668, 0.572], ["O", 0.9949, 0.72, 0.5416], ["O", 0.6607, 0.2754, 0.0423], ["O", 0.4096, 0.8625, 0.5981], ["O", 0.0016, 0.1501, 0.3829], ["Si", 0.1989, 0.0976, 0.6946], ["O", 0.872, 0.1885, 0.197], ["Si", 0.8244, 0.0345, 0.6623], ["O", 0.2073, 0.4427, 0.3749], ["Al", 0.6207, 0.8267, 0.8853], ["O", 0.1389, 0.1531, 0.7983], ["Al", 0.0065, 0.6279, 0.8703], ["Al", 0.5918, 0.3339, 0.6392], ["O", 0.8022, 0.7481, 0.6387], ["O", 0.8657, 0.1557, 0.625], ["O", 0.1757, 0.8377, 0.5321], ["O", 0.6516, 0.077, 0.18], ["Si", 0.615, 0.3948, 0.0091], ["Al", 0.7395, 0.1899, 0.1228], ["O", 0.6288, 0.9589, 0.9777], ["O", 0.7343, 0.3583, 0.6798], ["O", 0.0199, 0.6757, 0.7356], ["O", 0.4646, 0.5031, 0.7441], ["O", 0.6806, 0.2608, 0.2767], ["Al", 0.3765, 0.0644, 0.9786], ["Si", 0.5284, 0.8117, 0.6311], ["O", 0.2684, 0.775, 0.7687], ["O", 0.5697, 0.6932, 0.9006], ["O", 0.7872, 0.8465, 0.3794], ["O", 0.5875, 0.8559, 0.7453], ["O", 0.7214, 0.445, 0.9235], ["Si", 0.441, 0.1515, 0.7358], ["O", 0.129, 0.0963, 0.5817], ["O", 0.2688, 0.1679, 0.0003], ["Al", 0.8423, 0.7529, 0.0365], ["Al", 0.7134, 0.5486, 0.1883], ["Al", 0.0064, 0.588, 0.6176], ["O", 0.6153, 0.4828, 0.1096], ["O", 0.9313, 0.3757, 0.8209], ["O", 0.7879, 0.0926, 0.3797], ["O", 0.8855, 0.9266, 0.5977], ["O", 0.8657, 0.5778, 0.872], ["O", 0.2319, 0.2273, 0.4064], ["Al", 0.6564, 0.122, 0.3232], ["Si", 0.012, 0.8692, 0.9137], ["Al", 0.7052, 0.8015, 0.2586], ["Si", 0.1953, 0.5288, 0.4773], ["O", 0.8361, 0.7978, 0.1784], ["O", 0.9789, 0.7416, 0.9675], ["O", 0.4972, 0.279, 0.735], ["Si", 0.8989, 0.1145, 0.3086], ["O", 0.0996, 0.304, 0.9725], ["O", 0.6055, 0.8713, 0.1834], ["O", 0.4804, 0.5808, 0.4397], ["O", 0.8015, 0.4535, 0.2532], ["O", 0.7079, 0.0073, 0.5832], ["O", 0.5071, 0.6753, 0.6531], ["O", 0.8718, 0.5342, 0.6466], ["Al", 0.6194, 0.5985, 0.4045], ["Al", 0.4398, 0.5495, 0.5932], ["Al", 0.754, 0.8619, 0.5295], ["Si", 0.0127, 0.4001, 0.9277], ["O", 0.9207, 0.4295, 0.0296], ["O", 0.4565, 0.0291, 0.0951], ["O", 0.7172, 0.6019, 0.5057], ["O", 0.7677, 0.8246, 0.9329], ["O", 0.301, 0.5398, 0.5588], ["O", 0.3206, 0.1542, 0.6757], ["O", 0.5076, 0.4124, 0.5526], ["Al", 0.9457, 0.801, 0.6679], ["Al", 0.5552, 0.6135, 0.7837], ["O", 0.2167, 0.3015, 0.201], ["O", 0.0353, 0.8201, 0.353], ["Al", 0.1642, 0.2199, 0.0961], ["Si", 0.2506, 0.8835, 0.8456], ["Si", 0.8252, 0.511, 0.9827], ["Si", 0.2633, 0.3295, 0.3234], ["O", 0.504, 0.3975, 0.9402], ["O", 0.8046, 0.338, 0.4474], ["O", 0.5645, 0.0725, 0.4231], ["O", 0.6143, 0.8178, 0.5258]]}, "structure_after_r2scan": {"lattice_angstrom": [[12.155, 0.176, -0.36], [0.176, 12.179, -0.077], [-0.36, -0.077, 11.687]], "sites_fractional": [["O", 0.1463, 0.8748, 0.938], ["Si", 0.7615, 0.6204, 0.6247], ["O", 0.8054, 0.61, 0.0805], ["Al", 0.2146, 0.2541, 0.8793], ["Al", 0.9428, 0.0656, 0.0993], ["O", 0.8109, 0.0911, 0.0225], ["O", 0.9761, 0.8721, 0.794], ["Al", 0.8094, 0.4569, 0.7684], ["Al", 0.4812, 0.4331, 0.3968], ["O", 0.6938, 0.572, 0.7288], ["O", 0.6183, 0.4519, 0.3531], ["O", 0.9263, 0.9998, 0.2445], ["O", 0.2945, 0.35, 0.8269], ["O", 0.093, 0.4958, 0.5618], ["Si", 0.5843, 0.9849, 0.1057], ["O", 0.0711, 0.1139, 0.1026], ["O", 0.6648, 0.6619, 0.2733], ["Al", 0.7861, 0.975, 0.9341], ["O", 0.9403, 0.941, 0.0038], ["O", 0.2245, 0.9639, 0.7344], ["O", 0.5138, 0.0782, 0.6422], ["Si", 0.733, 0.3727, 0.3388], ["O", 0.4456, 0.1199, 0.8595], ["Al", 0.2731, 0.8415, 0.6449], ["O", 0.3904, 0.3515, 0.3261], ["O", 0.7922, 0.013, 0.7922], ["Al", 0.1301, 0.1599, 0.4522], ["Al", 0.9042, 0.8685, 0.3002], ["O", 0.0828, 0.5109, 0.9158], ["Si", 0.5985, 0.0908, 0.5449], ["O", 0.1493, 0.6419, 0.4159], ["Al", 0.4242, 0.3898, 0.8146], ["Si", 0.0884, 0.7525, 0.4593], ["O", 0.3431, 0.9408, 0.9336], ["O", 0.6437, 0.2168, 0.5632], ["Al", 0.7862, 0.2631, 0.5805], ["O", 0.9877, 0.7147, 0.5417], ["O", 0.6736, 0.2789, 0.0326], ["O", 0.402, 0.8601, 0.5979], ["O", 0.0048, 0.162, 0.3848], ["Si", 0.2024, 0.0935, 0.6912], ["O", 0.8738, 0.1896, 0.1968], ["Si", 0.822, 0.03, 0.6635], ["O", 0.2001, 0.4369, 0.3775], ["Al", 0.6235, 0.8241, 0.8868], ["O", 0.1459, 0.1626, 0.7879], ["Al", 0.0066, 0.6254, 0.8783], ["Al", 0.5879, 0.3337, 0.64], ["O", 0.7993, 0.7479, 0.6396], ["O", 0.8605, 0.15, 0.633], ["O", 0.1683, 0.8231, 0.543], ["O", 0.6631, 0.0776, 0.1763], ["Si", 0.6259, 0.3978, 0.0031], ["Al", 0.7437, 0.1861, 0.1163], ["O", 0.6309, 0.9551, 0.9768], ["O", 0.729, 0.3584, 0.6851], ["O", 0.016, 0.6712, 0.7413], ["O", 0.471, 0.504, 0.7388], ["O", 0.6816, 0.264, 0.2732], ["Al", 0.3796, 0.0725, 0.9774], ["Si", 0.524, 0.8109, 0.6267], ["O", 0.2747, 0.7774, 0.7803], ["O", 0.5766, 0.6932, 0.9014], ["O", 0.7814, 0.8502, 0.382], ["O", 0.5861, 0.8549, 0.7444], ["O", 0.7275, 0.4496, 0.9217], ["Si", 0.4412, 0.1514, 0.7294], ["O", 0.1345, 0.0837, 0.571], ["O", 0.2711, 0.1722, 0.9981], ["Al", 0.8477, 0.7496, 0.0405], ["Al", 0.7216, 0.552, 0.1902], ["Al", 0.0025, 0.5847, 0.6189], ["O", 0.6261, 0.4852, 0.106], ["O", 0.9301, 0.3787, 0.8181], ["O", 0.7939, 0.1, 0.3845], ["O", 0.88, 0.9218, 0.5991], ["O", 0.8676, 0.5793, 0.8774], ["O", 0.2383, 0.2268, 0.4103], ["Al", 0.6621, 0.1286, 0.3205], ["Si", 0.0159, 0.8632, 0.9246], ["Al", 0.7018, 0.8008, 0.2576], ["Si", 0.1901, 0.5267, 0.4791], ["O", 0.83, 0.801, 0.1811], ["O", 0.9839, 0.7385, 0.9779], ["O", 0.4901, 0.2786, 0.7267], ["Si", 0.9002, 0.1196, 0.3135], ["O", 0.1034, 0.303, 0.9673], ["O", 0.6021, 0.8767, 0.1839], ["O", 0.474, 0.5804, 0.4276], ["O", 0.8018, 0.4548, 0.2657], ["O", 0.7039, 0.0066, 0.5797], ["O", 0.5076, 0.6756, 0.647], ["O", 0.8692, 0.5346, 0.6441], ["Al", 0.6095, 0.5995, 0.3943], ["Al", 0.4413, 0.5517, 0.5842], ["Al", 0.7447, 0.8609, 0.5315], ["Si", 0.0142, 0.4003, 0.9291], ["O", 0.9285, 0.4282, 0.0341], ["O", 0.4666, 0.0437, 0.0961], ["O", 0.7088, 0.6065, 0.5004], ["O", 0.7706, 0.8209, 0.933], ["O", 0.3019, 0.5429, 0.5566], ["O", 0.3196, 0.1471, 0.6678], ["O", 0.5093, 0.4154, 0.5455], ["Al", 0.9428, 0.7966, 0.6704], ["Al", 0.56, 0.6131, 0.7814], ["O", 0.2083, 0.2975, 0.1994], ["O", 0.0267, 0.8183, 0.3557], ["Al", 0.1616, 0.2145, 0.0892], ["Si", 0.2502, 0.8848, 0.8569], ["Si", 0.8317, 0.5115, 0.9872], ["Si", 0.2596, 0.3273, 0.3245], ["O", 0.512, 0.3994, 0.9331], ["O", 0.7966, 0.3378, 0.4577], ["O", 0.5672, 0.08, 0.411], ["O", 0.6059, 0.8204, 0.522]]}, "run_times": ["r²SCAN and HSE06 on the channel's crystal in our DFT code (8 atoms): 52 s on 16 vCPUs (AMD EPYC).", "melt, quench and vibrations of the glass with PET-MAD, 6 runs (116 atoms): 2,317 to 2,415 s each on 4 vCPUs (AMD EPYC).", "r²SCAN relaxation of the glass in our DFT code, 6 runs (116 atoms): 118 to 211 s each on 16 vCPUs (AMD EPYC, Intel Xeon).", "levels of the glass in our DFT code, once with HSE06 and twice with dielectric-dependent PBE0, 6 runs (116 atoms): 167 to 314 s each on 16 vCPUs (AMD EPYC, Intel Xeon).", "melt and quench of the insulator on the channel with PET-MAD, 10 runs (281 atoms): 688 to 1,924 s each on 16 vCPUs (AMD EPYC, Intel Xeon).", "r²SCAN relaxation of the stack in our DFT code, 10 runs (281 atoms): 250 to 526 s each on 16 vCPUs (AMD EPYC, Intel Xeon)."]}